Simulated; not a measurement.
{"material": "RuAl(110) on ReB₂(10−10) (rhenium diboride structure)", "family": "metal films on borides", "design": {"metal": "RuAl(110)", "substrate": "ReB2(10-10)"}, "interface": "RuAl(110) on ReB₂(10−10) (rhenium diboride structure)", "metal_structure": "caesium chloride", "model": "A clean film on a clean face, at 0 K. It is strained to a common cell with at least six of its atoms to a layer, and never to a smaller one or a multiple of that, even where the two lattices match, so it usually meets the face at many different sites. The work of adhesion is the work to part them, or twice the metal's surface energy if that is less. The contact angle follows from it by the Young–Dupré equation.", "method": "r²SCAN+rVV10 with PAW at 450 eV, in the DFT code. The learned potential PET-MAD searched for the face's reconstruction and the film's placing, and DFT relaxed the lowest that it found, with the ceramic's lower half held and the film's outer layers rigid. There is no dipole correction. Each material's crystal and surface energy, and an insulator's band edges, were calculated once beforehand, and aren't among this design's timed runs.", "check_against_measurements": {"summary": "The work of adhesion was compared with published wetting, mostly read at second hand (Samsonov 1973, Passerone 2006 and 2007, and others). Nearly all is of liquid drops, whose works were divided by 0.78, the median ratio of the liquids' measured tensions to the calculated surface energies. On 18 pairs, changes were 1.21 J/m² off, against 1.36 for predicting none. All 18 were calculated to wet fully, though 13 were measured at over 90°, perhaps on oxidised faces. Each value is then twice the metal's surface energy, whatever the substrate. With one disputed pair, Cu on TiB₂, the method is no better than predicting no change. The height is unchecked. Those pairs are all on TiB₂, ZrB₂ and HfB₂, so the other borides are unchecked, as are films of Sb, Bi and compounds.", "properties": {"work of adhesion": {"bar": "missed, with an error in a change of 1.21 J/m² where at most 0.45 was allowed, and 55% of signs right where 80% were needed", "least_change_taken_as_resolved": "1.3 J/m²"}}}, "warnings": ["The film is perfectly ordered, and none of its elements is let gather at a face. Its contact angle is only formal."], "work_of_adhesion_J_per_m2": 4.87, "work_to_part_J_per_m2": 4.87, "work_to_part_before_sides_relax_J_per_m2": 5.43, "work_to_part_by_PET_MAD_J_per_m2": 4.43, "given_back_as_sides_relax_J_per_m2": {"film": 0.21, "ceramic": 0.34}, "contact_angle_degrees": 37, "metal_surface_energy_J_per_m2": 2.7, "ceramic_surface_energy_mean_of_both_faces_J_per_m2": 3.74, "first_layer_above_highest_ceramic_atom_angstrom": 1.9, "first_layer_to_nearest_ceramic_atom": {"Al–Re": {"least_angstrom": 2.6, "mean_angstrom": 2.79, "film_atoms": 9, "film_atoms_near_the_least": 6, "near_means_within_angstrom": 0.35}, "Al–B": {"least_angstrom": 2.39, "mean_angstrom": 2.49, "film_atoms": 9, "film_atoms_near_the_least": 9, "near_means_within_angstrom": 0.35}, "Ru–Re": {"least_angstrom": 2.53, "mean_angstrom": 2.65, "film_atoms": 9, "film_atoms_near_the_least": 9, "near_means_within_angstrom": 0.35}, "Ru–B": {"least_angstrom": 2.23, "mean_angstrom": 2.33, "film_atoms": 9, "film_atoms_near_the_least": 8, "near_means_within_angstrom": 0.35}}, "in_the_top_angstrom_of_a_cell_of_the_bare_face": "2 Re and 4 B", "area_angstrom2": 108.0, "film_principal_strains": [0.0226, -0.0636], "angle_as_laid_between_film_shortest_in_plane_bond_and_face_shortest_repeat_degrees": 0.0, "k_mesh": [4, 2, 1], "crystals": ["ReB₂ is indexed in P63/mmc, with a = 2.897 Å, c = 7.457 Å, as DFT relaxed it. It started from the Crystallography Open Database's entry 2310090, which PET-MAD relaxed first.", "RuAl is indexed in Pm-3m, with a = 2.977 Å, as DFT relaxed it. It started from the Crystallography Open Database's entry 1527371, which PET-MAD relaxed first."], "structure_relaxed_by_PET_MAD": {"cell_angstrom": [[0.0, 7.457, 0.0], [-14.486, 0.0, 0.0], [0.0, 0.0, 27.633]], "elements": ["Re", "Re", "Re", "Re", "Re", "B", "B", "B", "B", "B", "B", "B", "B", "B", "B", "Re", "Re", "Re", "Re", "Re", "B", "B", "B", "B", "B", "B", "B", "B", "B", "B", "Re", "Re", "Re", "Re", "Re", "B", "B", "B", "B", "B", "B", "B", "B", "B", "B", "Re", "Re", "Re", "Re", "Re", "B", "B", "B", "B", "B", "B", "B", "B", "B", "B", "Re", "Re", "Re", "Re", "Re", "B", "B", "B", "B", "B", "B", "B", "B", "B", "B", "Re", "Re", "Re", "Re", "Re", "B", "B", "B", "B", "B", "B", "B", "B", "B", "B", "Re", "Re", "Re", "Re", "Re", "B", "B", "B", "B", "B", "B", "B", "B", "B", "B", "Re", "Re", "Re", "Re", "Re", "B", "B", "B", "B", "B", "B", "B", "B", "B", "B", "Al", "Al", "Al", "Al", "Al", "Al", "Al", "Al", "Al", "Ru", "Ru", "Ru", "Ru", "Ru", "Ru", "Ru", "Ru", "Ru", "Al", "Al", "Al", "Al", "Al", "Al", "Al", "Al", "Al", "Ru", "Ru", "Ru", "Ru", "Ru", "Ru", "Ru", "Ru", "Ru", "Al", "Al", "Al", "Al", "Al", "Al", "Al", "Al", "Al", "Ru", "Ru", "Ru", "Ru", "Ru", "Ru", "Ru", "Ru", "Ru", "Al", "Al", "Al", "Al", "Al", "Al", "Al", "Al", "Al", "Ru", "Ru", "Ru", "Ru", "Ru", "Ru", "Ru", "Ru", "Ru"], "positions_angstrom": [[-11.588, 1.864, 5.502], [-8.69, 1.864, 5.502], [-5.793, 1.864, 5.502], [-2.896, 1.864, 5.502], [-14.485, 1.864, 5.502], [-11.588, 4.072, 5.5], [-8.69, 4.072, 5.5], [-5.793, 4.072, 5.5], [-2.896, 4.072, 5.5], [-14.485, 4.072, 5.5], [-11.588, 7.113, 5.502], [-8.69, 7.113, 5.502], [-5.793, 7.113, 5.502], [-2.896, 7.113, 5.502], [-14.485, 7.113, 5.502], [-10.14, 5.592, 6.213], [-7.242, 5.592, 6.213], [-4.345, 5.592, 6.213], [-1.448, 5.592, 6.213], [-13.037, 5.592, 6.213], [-10.139, 3.374, 6.113], [-7.242, 3.374, 6.113], [-4.345, 3.374, 6.113], [-1.447, 3.374, 6.113], [-13.036, 3.374, 6.113], [-10.139, 0.354, 6.113], [-7.242, 0.354, 6.113], [-4.345, 0.354, 6.113], [-1.447, 0.354, 6.113], [-13.036, 0.354, 6.113], [-10.14, 1.864, 7.865], [-7.243, 1.864, 7.865], [-4.346, 1.864, 7.865], [-1.448, 1.864, 7.865], [-13.037, 1.864, 7.865], [-10.14, 4.079, 7.872], [-7.243, 4.079, 7.872], [-4.346, 4.079, 7.872], [-1.448, 4.079, 7.872], [-13.037, 4.079, 7.872], [-10.14, 7.106, 7.872], [-7.243, 7.106, 7.872], [-4.346, 7.106, 7.872], [-1.448, 7.106, 7.872], [-13.037, 7.106, 7.872], [-11.589, 5.593, 8.704], [-8.692, 5.593, 8.704], [-5.794, 5.593, 8.704], [-2.897, 5.593, 8.704], [0.0, 5.593, 8.704], [-11.589, 3.37, 8.704], [-8.692, 3.37, 8.704], [-5.794, 3.37, 8.704], [-2.897, 3.37, 8.704], [0.0, 3.37, 8.704], [-11.589, 0.358, 8.704], [-8.692, 0.358, 8.704], [-5.794, 0.358, 8.704], [-2.897, 0.358, 8.704], [0.0, 0.358, 8.704], [-11.59, 1.868, 10.403], [-8.69, 1.862, 10.37], [-5.791, 1.857, 10.403], [-2.898, 1.859, 10.404], [0.003, 1.866, 10.405], [-11.595, 4.086, 10.39], [-8.694, 4.079, 10.369], [-5.788, 4.077, 10.384], [-2.901, 4.079, 10.393], [0.006, 4.085, 10.398], [-11.596, 7.108, 10.383], [-8.69, 7.106, 10.369], [-5.789, 7.099, 10.39], [-2.902, 7.1, 10.398], [0.004, 7.105, 10.394], [-10.137, 5.595, 11.196], [-7.245, 5.585, 11.196], [-4.355, 5.582, 11.241], [-1.448, 5.59, 11.233], [-13.028, 5.598, 11.243], [-10.139, 3.372, 11.211], [-7.248, 3.358, 11.2], [-4.346, 3.354, 11.252], [-1.446, 3.373, 11.236], [-13.036, 3.372, 11.258], [-10.137, 0.368, 11.199], [-7.245, 0.356, 11.212], [-4.348, 0.356, 11.258], [-1.452, 0.353, 11.236], [-13.038, 0.373, 11.253], [-10.112, 1.877, 12.864], [-7.268, 1.844, 12.867], [-4.388, 1.853, 12.936], [-1.447, 1.861, 12.871], [-12.992, 1.87, 12.935], [-10.129, 4.074, 12.885], [-7.254, 4.048, 12.857], [-4.367, 4.045, 12.931], [-1.448, 4.074, 12.918], [-13.006, 4.077, 12.988], [-10.132, 7.134, 12.853], [-7.254, 7.108, 12.886], [-4.38, 7.106, 12.986], [-1.451, 7.106, 12.916], [-13.016, 7.137, 12.932], [-11.532, 5.639, 13.597], [-8.69, 5.589, 13.553], [-5.85, 5.54, 13.595], [-2.922, 5.583, 13.639], [-14.463, 5.593, 13.642], [-11.54, 3.374, 13.821], [-8.673, 3.396, 13.715], [-5.862, 3.337, 13.778], [-2.868, 3.335, 13.849], [-14.5, 3.346, 13.816], [-11.521, 0.387, 13.78], [-8.716, 0.324, 13.716], [-5.844, 0.349, 13.827], [-2.888, 0.374, 13.818], [-14.52, 0.387, 13.852], [-2.202, -0.621, 15.912], [-3.816, 1.935, 15.819], [-7.061, -0.624, 15.76], [-5.43, 4.363, 15.898], [-8.684, 1.858, 15.595], [-11.935, -0.641, 15.9], [-10.306, 4.342, 15.76], [-13.55, 1.783, 15.825], [-0.676, 4.336, 15.917], [0.147, -0.636, 15.864], [-1.439, 1.858, 15.499], [-4.579, -0.562, 15.588], [-3.026, 4.351, 15.862], [-6.151, 1.882, 15.425], [-9.51, -0.611, 15.641], [-7.86, 4.326, 15.634], [-11.218, 1.836, 15.423], [-12.786, 4.278, 15.592], [-0.644, 0.643, 17.943], [-2.236, 3.072, 17.944], [-5.47, 0.633, 17.857], [-3.868, 5.629, 17.936], [-7.075, 3.084, 17.871], [-10.291, 0.634, 17.872], [-8.683, 5.586, 17.844], [-11.896, 3.084, 17.858], [-13.499, 5.545, 17.938], [-1.441, 5.586, 17.957], [-3.055, 0.635, 17.882], [-6.273, 5.609, 17.882], [-4.665, 3.099, 17.908], [-7.875, 0.638, 17.8], [-11.093, 5.565, 17.882], [-9.49, 3.079, 17.8], [-12.701, 0.617, 17.911], [0.176, 3.082, 17.883], [-2.244, -0.627, 20.027], [-3.854, 1.858, 20.027], [-7.073, -0.627, 20.027], [-5.464, 4.344, 20.027], [-8.683, 1.858, 20.027], [-11.902, -0.627, 20.027], [-10.292, 4.344, 20.027], [-13.512, 1.858, 20.027], [-0.635, 4.344, 20.027], [0.17, -0.628, 20.027], [-1.44, 1.858, 20.027], [-4.659, -0.628, 20.027], [-3.049, 4.344, 20.027], [-6.268, 1.858, 20.027], [-9.488, -0.628, 20.027], [-7.878, 4.344, 20.027], [-11.097, 1.858, 20.027], [-12.707, 4.344, 20.027], [-0.635, 0.615, 22.132], [-2.244, 3.101, 22.132], [-5.464, 0.615, 22.132], [-3.854, 5.587, 22.132], [-7.073, 3.101, 22.132], [-10.292, 0.615, 22.132], [-8.683, 5.587, 22.132], [-11.902, 3.101, 22.132], [-13.512, 5.587, 22.132], [-1.44, 5.587, 22.132], [-3.049, 0.615, 22.132], [-6.268, 5.587, 22.132], [-4.659, 3.101, 22.132], [-7.878, 0.615, 22.132], [-11.097, 5.587, 22.132], [-9.488, 3.101, 22.132], [-12.707, 0.615, 22.132], [0.17, 3.101, 22.132]]}, "structure_relaxed_by_DFT": {"cell_angstrom": [[0.0, 7.457, 0.0], [-14.486, 0.0, 0.0], [0.0, 0.0, 27.633]], "elements": ["Re", "Re", "Re", "Re", "Re", "B", "B", "B", "B", "B", "B", "B", "B", "B", "B", "Re", "Re", "Re", "Re", "Re", "B", "B", "B", "B", "B", "B", "B", "B", "B", "B", "Re", "Re", "Re", "Re", "Re", "B", "B", "B", "B", "B", "B", "B", "B", "B", "B", "Re", "Re", "Re", "Re", "Re", "B", "B", "B", "B", "B", "B", "B", "B", "B", "B", "Re", "Re", "Re", "Re", "Re", "B", "B", "B", "B", "B", "B", "B", "B", "B", "B", "Re", "Re", "Re", "Re", "Re", "B", "B", "B", "B", "B", "B", "B", "B", "B", "B", "Re", "Re", "Re", "Re", "Re", "B", "B", "B", "B", "B", "B", "B", "B", "B", "B", "Re", "Re", "Re", "Re", "Re", "B", "B", "B", "B", "B", "B", "B", "B", "B", "B", "Al", "Al", "Al", "Al", "Al", "Al", "Al", "Al", "Al", "Ru", "Ru", "Ru", "Ru", "Ru", "Ru", "Ru", "Ru", "Ru", "Al", "Al", "Al", "Al", "Al", "Al", "Al", "Al", "Al", "Ru", "Ru", "Ru", "Ru", "Ru", "Ru", "Ru", "Ru", "Ru", "Al", "Al", "Al", "Al", "Al", "Al", "Al", "Al", "Al", "Ru", "Ru", "Ru", "Ru", "Ru", "Ru", "Ru", "Ru", "Ru", "Al", "Al", "Al", "Al", "Al", "Al", "Al", "Al", "Al", "Ru", "Ru", "Ru", "Ru", "Ru", "Ru", "Ru", "Ru", "Ru"], "positions_angstrom": [[-11.588, 1.864, 5.502], [-8.69, 1.864, 5.502], [-5.793, 1.864, 5.502], [-2.896, 1.864, 5.502], [-14.485, 1.864, 5.502], [-11.588, 4.072, 5.5], [-8.69, 4.072, 5.5], [-5.793, 4.072, 5.5], [-2.896, 4.072, 5.5], [-14.485, 4.072, 5.5], [-11.588, 7.113, 5.502], [-8.69, 7.113, 5.502], [-5.793, 7.113, 5.502], [-2.896, 7.113, 5.502], [-14.485, 7.113, 5.502], [-10.14, 5.592, 6.213], [-7.242, 5.592, 6.213], [-4.345, 5.592, 6.213], [-1.448, 5.592, 6.213], [-13.037, 5.592, 6.213], [-10.139, 3.374, 6.113], [-7.242, 3.374, 6.113], [-4.345, 3.374, 6.113], [-1.447, 3.374, 6.113], [-13.036, 3.374, 6.113], [-10.139, 0.354, 6.113], [-7.242, 0.354, 6.113], [-4.345, 0.354, 6.113], [-1.447, 0.354, 6.113], [-13.036, 0.354, 6.113], [-10.14, 1.864, 7.865], [-7.243, 1.864, 7.865], [-4.346, 1.864, 7.865], [-1.448, 1.864, 7.865], [-13.037, 1.864, 7.865], [-10.14, 4.079, 7.872], [-7.243, 4.079, 7.872], [-4.346, 4.079, 7.872], [-1.448, 4.079, 7.872], [-13.037, 4.079, 7.872], [-10.14, 7.106, 7.872], [-7.243, 7.106, 7.872], [-4.346, 7.106, 7.872], [-1.448, 7.106, 7.872], [-13.037, 7.106, 7.872], [-11.589, 5.593, 8.704], [-8.692, 5.593, 8.704], [-5.794, 5.593, 8.704], [-2.897, 5.593, 8.704], [0.0, 5.593, 8.704], [-11.589, 3.37, 8.704], [-8.692, 3.37, 8.704], [-5.794, 3.37, 8.704], [-2.897, 3.37, 8.704], [0.0, 3.37, 8.704], [-11.589, 0.358, 8.704], [-8.692, 0.358, 8.704], [-5.794, 0.358, 8.704], [-2.897, 0.358, 8.704], [0.0, 0.358, 8.704], [-11.592, 1.867, 10.424], [-8.692, 1.864, 10.387], [-5.792, 1.862, 10.423], [-2.901, 1.862, 10.419], [0.003, 1.866, 10.42], [-11.595, 4.086, 10.39], [-8.694, 4.084, 10.373], [-5.786, 4.08, 10.385], [-2.903, 4.084, 10.394], [0.007, 4.089, 10.397], [-11.598, 7.105, 10.386], [-8.69, 7.102, 10.372], [-5.789, 7.099, 10.388], [-2.905, 7.096, 10.396], [0.005, 7.101, 10.395], [-10.141, 5.595, 11.204], [-7.242, 5.591, 11.203], [-4.355, 5.583, 11.234], [-1.45, 5.592, 11.236], [-13.03, 5.602, 11.237], [-10.14, 3.374, 11.214], [-7.248, 3.37, 11.2], [-4.344, 3.362, 11.258], [-1.446, 3.378, 11.226], [-13.036, 3.378, 11.255], [-10.136, 0.358, 11.2], [-7.244, 0.355, 11.215], [-4.348, 0.35, 11.253], [-1.453, 0.35, 11.226], [-13.041, 0.365, 11.26], [-10.132, 1.868, 12.866], [-7.251, 1.86, 12.868], [-4.39, 1.855, 12.937], [-1.45, 1.864, 12.873], [-12.994, 1.873, 12.939], [-10.133, 4.08, 12.893], [-7.248, 4.06, 12.868], [-4.362, 4.055, 12.943], [-1.457, 4.074, 12.91], [-13.014, 4.084, 12.958], [-10.134, 7.126, 12.868], [-7.25, 7.106, 12.893], [-4.373, 7.1, 12.954], [-1.445, 7.109, 12.912], [-13.025, 7.129, 12.948], [-11.555, 5.63, 13.628], [-8.69, 5.593, 13.574], [-5.828, 5.556, 13.624], [-2.93, 5.583, 13.659], [-14.462, 5.598, 13.664], [-11.542, 3.362, 13.802], [-8.669, 3.395, 13.705], [-5.853, 3.345, 13.771], [-2.865, 3.342, 13.826], [-14.496, 3.362, 13.76], [-11.53, 0.383, 13.769], [-8.714, 0.334, 13.706], [-5.841, 0.366, 13.802], [-2.894, 0.363, 13.76], [-14.524, 0.388, 13.83], [-2.229, -0.578, 15.894], [-3.805, 1.924, 15.836], [-7.067, -0.644, 15.761], [-5.436, 4.351, 15.901], [-8.681, 1.862, 15.639], [-11.92, -0.622, 15.908], [-10.292, 4.37, 15.761], [-13.551, 1.805, 15.847], [-0.64, 4.301, 15.903], [0.139, -0.622, 15.864], [-1.431, 1.862, 15.518], [-4.612, -0.554, 15.622], [-3.008, 4.35, 15.864], [-6.156, 1.859, 15.43], [-9.501, -0.575, 15.664], [-7.859, 4.3, 15.659], [-11.207, 1.868, 15.431], [-12.742, 4.284, 15.627], [-0.645, 0.667, 17.951], [-2.227, 3.058, 17.951], [-5.463, 0.632, 17.872], [-3.871, 5.644, 17.932], [-7.07, 3.081, 17.868], [-10.288, 0.645, 17.87], [-8.679, 5.59, 17.84], [-11.895, 3.095, 17.874], [-13.488, 5.54, 17.934], [-1.437, 5.592, 17.914], [-3.046, 0.632, 17.887], [-6.273, 5.602, 17.881], [-4.651, 3.111, 17.896], [-7.873, 0.636, 17.808], [-11.085, 5.581, 17.883], [-9.485, 3.089, 17.808], [-12.707, 0.615, 17.9], [0.174, 3.095, 17.892], [-2.241, -0.623, 20.011], [-3.851, 1.863, 20.011], [-7.07, -0.623, 20.011], [-5.461, 4.348, 20.011], [-8.68, 1.863, 20.011], [-11.899, -0.623, 20.011], [-10.289, 4.348, 20.011], [-13.508, 1.863, 20.011], [-0.632, 4.348, 20.011], [0.173, -0.623, 20.011], [-1.437, 1.863, 20.011], [-4.656, -0.623, 20.011], [-3.046, 4.348, 20.011], [-6.265, 1.863, 20.011], [-9.484, -0.623, 20.011], [-7.875, 4.348, 20.011], [-11.094, 1.863, 20.011], [-12.704, 4.348, 20.011], [-0.632, 0.62, 22.116], [-2.242, 3.106, 22.116], [-5.461, 0.62, 22.116], [-3.851, 5.591, 22.116], [-7.07, 3.106, 22.116], [-10.289, 0.62, 22.116], [-8.68, 5.591, 22.116], [-11.899, 3.106, 22.116], [-13.508, 5.591, 22.116], [-1.437, 5.591, 22.116], [-3.046, 0.62, 22.116], [-6.265, 5.591, 22.116], [-4.656, 3.106, 22.116], [-7.875, 0.62, 22.116], [-11.094, 5.591, 22.116], [-9.484, 3.106, 22.116], [-12.704, 0.62, 22.116], [0.173, 3.106, 22.116]]}, "notes_on_the_results": {"warnings": ["The ceramic's top, from which the height is taken, is at its highest B, and 0.23 Å above the bare face's. Of the atoms in its outer 1 Å, 10 of 20 B have risen by 0.11 to 0.24 Å and 2 of 20 B have sunk by 0.11 Å. The rest have kept their heights within 0.1 Å."]}, "run_times": ["search of a film's placings with PET-MAD (192 atoms): 82 s on 16 vCPUs (Intel Xeon).", "r²SCAN+rVV10 relaxation of a slab, 5 runs (72 to 192 atoms): 53 to 617 s each on 16 vCPUs (AMD EPYC)."]}